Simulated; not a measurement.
{"property": "core-level binding energies and their shifts (XPS)", "surface": "bare amorphous Al₂O₃", "species": "MeOH (methanol), after a reaction on the surface. It is split into CH3O (bonded to the surface's Al) and H (bonded to the surface's O). Within the adsorbate 1 O–H bond opened. Within the slab 1 Al–O bond opened and 1 Al–O bond formed.", "structure_from": "r²SCAN+rVV10 in our DFT code relaxed it, after a search with a learned potential. That search was for the whole adsorbate and met this product on the way, so other products may lie lower, and the barrier to it wasn't calculated. In that functional it lies at -2.21 eV from the clean slab and the free adsorbate.", "series": ["Core levels of the products of the adsorption of water and the alcohols, ROH, on bare amorphous Al₂O₃, changing the group R", "Core levels of the products of the adsorption of MeOH on bare Al₂O₃, changing its form and face", "Core levels of the products of the adsorption of MeOH on amorphous Al₂O₃, changing how the surface is ended"], "slab": "The slab was cut from a glass that the learned potential PET-MAD-S 1.6 quenched from the melt, and that r²SCAN+rVV10 relaxed to zero stress. Its lower part is held, and carries three split water molecules. That potential placed the water, and annealed the slab, and r²SCAN+rVV10 then chose among several forms. Here its cell has 36 Al, 58 O, 10 H and C in all, on 1.11 nm², which makes 0.90 of the added species per nm². This is one patch of 1.1 nm² of one glass, whose sites differ from each other and from other patches'.", "definition": "A binding energy is the energy that takes one electron out of that atom's core shell, with the other electrons relaxed and the nuclei held, as in the main line of an X-ray photoelectron spectrum (XPS). It counts from the clean face's vacuum level, with the substrate's own lines held where they are on the clean face, as spectra are aligned in practice. A measured spectrum counts from the sample's Fermi level, and so lies several eV lower, so it's the distances between the lines here, the substrate's included, that compare with one. A shift is this line less the other, so that a positive one is a higher binding energy. Its initial-state part is the change in the depth of the shell's Kohn–Sham level without a hole, and its final-state part is the rest, which is negative where the hole is better screened. Satellites, multiplets and vibrations are left out.", "method": "Plane-wave PAW DFT in VASP 6.6.1, in r²SCAN, HSE06 and PBEsol, all on that one structure, with a cutoff of 450 eV, real-space projectors, Gaussian smearing of 0.05 eV, the Γ point, and the Coulomb kernel cut off across the vacuum. The PAW files are Al_GW, O, H and C. Each energy is the difference of two self-consistent total energies, with and without the hole (ΔSCF). The hole is spherical and has no spin, and the rest of the core is frozen. The runs have no spin. The electron leaves the slab. Our own classical correction turns the thin slab, with a hole in every cell, into a thick solid with one hole. It treats the hole as a charge in a layered dielectric (after Komsa and Pasquarello, Phys. Rev. Lett. 110, 095505, 2013), whose permittivity is the slab's own answer to a field in r²SCAN. With a hole the bands' fillings are held, with few or no empty bands, so VASP's warnings of too few bands and of their order are expected. The energy is minimised until a step gains under 3 meV, or for at most 16 steps (twice, if those still gain over 30), in PBEsol from the ground state's orbitals, and then in each other functional from the last one's. That aims at the state which grows out of the ground state, though where the hole pulls an empty level down, electrons can drift into it. Charges are Bader's, from critic2, and count the hole's own. They're only a rough guide to a shift, since a hole makes its atom's basin swell, and the border between two atoms of one element moves easily. So a species' gain of Bader electrons overstates what the hole draws from the slab, most of all where its atom is bonded to the surface. A bond here is a distance within about 0.4 Å of the sum of two covalent radii.", "scale": "The calculation gives only differences, so each functional is made to match one measured line of each element, which no shift depends on: O 1s at 539.9 eV in H2O gas (as given by Ozaki et al., 2016); C 1s at 290.84 eV in CH4 gas (as given by Wang and Chong, 2025); Al 2p3/2 at 72.7 eV from the Fermi level in aluminium (as given by Preobrajenski et al., 2021), with HSE06 made to match r²SCAN on AlCl3 gas instead. ", "known_errors": "Our lab check was on OH, water and small molecules on oxides, half of them on TiO₂. r²SCAN missed 14 measured shifts between two lines of one element in one sample by 0.30 eV on average, or 11% of their mean size (HSE06 by 0.31 eV and PBEsol by 0.29 eV), and by 1.1 at most, and had the right sign in 14 of the 14 of 0.2 eV or more. It missed 4 distances between lines of unlike elements by 0.34 eV on average, or 0.16% (HSE06 by 0.26 eV and PBEsol by 0.53 eV), and by 0.5 at most. That met our own marks. The scale of Al is set in a metallic crystal, and carries over to other materials less well. On such scales r²SCAN's binding energies of gases were off from measurements by -0.1 to +0.1 eV for Sn, -1.2 to -0.3 eV for Ti, -1.1 to -0.3 eV for Cr, +0.3 to +0.4 eV for Fe and +0.2 to +0.9 eV for Co (at most 0.3%), and no other element was tested. A distance between such a line and another element's has that error too, and shifts between like compounds should be surer. On the molecules by which we chose the PAW files, r²SCAN's shifts differed on average from those of all-electron PySCF, whose whole core relaxes, by 0.03 eV for O (2%; 8 molecules; 0.05 eV in the final-state part alone), 0.05 eV for C (1%; 10 molecules; 0.03 eV in the final-state part alone) and 0.15 eV for Al (6%; 6 molecules; 0.09 eV in the final-state part alone). In tests on a few insulators and semiconductors, a line moved by 0.03 eV on average and 0.16 at most with the holes twice as far apart, at the same coverage (21 holes, in PBEsol); by 0.03 eV on average and 0.10 at most with a thicker slab (9 holes, in PBEsol); by 0.01 eV on average and 0.08 at most with a finer k-mesh (15 holes, in PBEsol); by 0.03 eV on average and 0.13 at most with a cutoff of 600 eV and exact projectors (9 holes, in r²SCAN). Between our thin slabs of one compound, the distance of the substrate's own lines from each other varies by up to about 0.4 eV (0.7 in SrTiO₃). No shift of a surface species from a free molecule was checked against measurements, and such a one also has the error of the face's vacuum level. The lines are for this coverage, and include the field of the species in the other cells. In three PBEsol tests outside metals, a quarter of the coverage moved a line by 0.14 to 0.37 eV, or 14 to 27% of the species' change to the vacuum level. A line also depends on its structure: bonds 0.02 Å shorter moved one molecule's Hf 4f by 0.22 eV.", "not_calculated": "The lines of 1 further sort of atom in or beside the species.", "substrate": {"about": "Its own lines are of a hole on one atom near the clean slab's middle, which is only 4 Å under its outermost atoms, moved by their initial-state shifts to the mean of that element's atoms there.", "binding_energy_eV": {"Al 2p3/2": {"r²SCAN": 80.01, "HSE06": 79.96, "PBEsol": 79.77}, "O 1s": {"r²SCAN": 536.87, "HSE06": 536.83, "PBEsol": 536.89}}, "standard_deviation_of_those_atoms'_levels_in_r²SCAN_eV": {"Al": 0.31, "O": 0.49}, "electronic_permittivity_in_the_slab's_middle_in_r²SCAN": 2.8, "change_of_the_vacuum_level_from_the_clean_face's_in_r²SCAN_eV": -0.19}, "lines": [{"line": "O 1s", "atom": "O1", "which_is": "O in CH3O, bonded to C, and to Al of the surface", "atoms_like_it_with_itself": 1, "bond_lengths_ang": {"C": [1.42], "surface Al": [1.73]}, "hydrogen_bonds": ["accepted from O, 1.58 Å from the H"], "height_over_the_clean_face's_outermost_heavy_atom_ang": 0.7, "binding_energy_eV": {"r²SCAN": 537.28, "HSE06": 537.24, "PBEsol": 537.41}, "shifts": [{"from": "the substrate's own line", "eV": {"r²SCAN": 0.41, "HSE06": 0.41, "PBEsol": 0.52}, "initial-state_part_in_r²SCAN_eV": -0.11, "final-state_part_in_r²SCAN_eV": 0.52}, {"from": "free MeOH's O bonded to H and C", "eV": {"r²SCAN": -1.82, "HSE06": -1.86, "PBEsol": -1.77}, "initial-state_part_in_r²SCAN_eV": 0.05, "final-state_part_in_r²SCAN_eV": -1.87}], "in_r²SCAN": {"bader_charge_without_and_with_the_hole_e": [-1.37, -0.76], "species'_gain_of_bader_electrons_with_the_hole": 0.17, "correction_for_the_hole's_images_already_included_eV": 2.95}}, {"line": "C 1s", "atom": "C2", "which_is": "C in CH3O, bonded to 3 H and O", "atoms_like_it_with_itself": 1, "bond_lengths_ang": {"H": [1.09, 1.09, 1.09], "O": [1.42]}, "height_over_the_clean_face's_outermost_heavy_atom_ang": 1.9, "binding_energy_eV": {"r²SCAN": 291.76, "HSE06": 291.77, "PBEsol": 291.7}, "shifts": [{"from": "free MeOH's C bonded to 3 H and O", "eV": {"r²SCAN": -0.74, "HSE06": -0.75, "PBEsol": -0.78}, "initial-state_part_in_r²SCAN_eV": 0.32, "final-state_part_in_r²SCAN_eV": -1.06}], "in_r²SCAN": {"bader_charge_without_and_with_the_hole_e": [0.45, -0.57], "species'_gain_of_bader_electrons_with_the_hole": 0.1, "correction_for_the_hole's_images_already_included_eV": 3.1}}, {"line": "Al 2p3/2", "atom": "Al3", "which_is": "surface Al bonded to 3 O, and to O of the species", "atoms_like_it_with_itself": 1, "bond_lengths_ang": {"O": [1.68, 1.8, 1.89], "species O": [1.73]}, "height_over_the_clean_face's_outermost_heavy_atom_ang": -0.6, "binding_energy_eV": {"r²SCAN": 80.0, "HSE06": 79.96, "PBEsol": 79.83}, "shifts": [{"from": "the substrate's own line", "eV": {"r²SCAN": -0.01, "HSE06": 0.0, "PBEsol": 0.06}, "initial-state_part_in_r²SCAN_eV": -0.33, "final-state_part_in_r²SCAN_eV": 0.32}], "in_r²SCAN": {"bader_charge_without_and_with_the_hole_e": [2.48, 2.96], "correction_for_the_hole's_images_already_included_eV": 2.72}}, {"line": "O 1s", "atom": "O4", "which_is": "surface O bonded to H and 2 Al", "atoms_like_it_with_itself": 1, "bond_lengths_ang": {"H": [1.01], "Al": [1.8, 1.86]}, "hydrogen_bonds": ["donated to O, 1.58 Å from the H"], "height_over_the_clean_face's_outermost_heavy_atom_ang": -0.2, "binding_energy_eV": {"r²SCAN": 537.62, "HSE06": 537.6, "PBEsol": 537.63}, "shifts": [{"from": "the substrate's own line", "eV": {"r²SCAN": 0.75, "HSE06": 0.77, "PBEsol": 0.74}, "initial-state_part_in_r²SCAN_eV": 0.21, "final-state_part_in_r²SCAN_eV": 0.54}], "in_r²SCAN": {"bader_charge_without_and_with_the_hole_e": [-1.54, -0.88], "correction_for_the_hole's_images_already_included_eV": 2.73}}, {"line": "O 1s", "atom": "O5", "which_is": "surface O bonded to 3 Al", "atoms_like_it_with_itself": 1, "bond_lengths_ang": {"Al": [1.8, 1.86, 1.96]}, "height_over_the_clean_face's_outermost_heavy_atom_ang": -3.2, "binding_energy_eV": {"r²SCAN": 537.06, "HSE06": 537.02, "PBEsol": 537.07}, "shifts": [{"from": "the substrate's own line", "eV": {"r²SCAN": 0.18, "HSE06": 0.19, "PBEsol": 0.18}, "initial-state_part_in_r²SCAN_eV": 0.43, "final-state_part_in_r²SCAN_eV": -0.25}], "in_r²SCAN": {"bader_charge_without_and_with_the_hole_e": [-1.68, -0.97], "correction_for_the_hole's_images_already_included_eV": 2.48}}, {"line": "O 1s", "atom": "O6", "which_is": "surface O bonded to 2 Al", "atoms_like_it_with_itself": 1, "bond_lengths_ang": {"Al": [1.69, 1.7]}, "height_over_the_clean_face's_outermost_heavy_atom_ang": -3.7, "binding_energy_eV": {"r²SCAN": 535.54, "HSE06": 535.47, "PBEsol": 535.61}, "shifts": [{"from": "the substrate's own line", "eV": {"r²SCAN": -1.33, "HSE06": -1.35, "PBEsol": -1.28}, "initial-state_part_in_r²SCAN_eV": -1.27, "final-state_part_in_r²SCAN_eV": -0.06}], "in_r²SCAN": {"bader_charge_without_and_with_the_hole_e": [-1.63, -0.9], "correction_for_the_hole's_images_already_included_eV": 2.45}}], "agreement_of_the_functionals": {"shifts_whose_sign_they_agree_on": 6, "shifts_whose_sign_they_disagree_on": 0, "other_shifts_within_0.1_eV_of_zero_in_one_or_more": 1, "their_mean_span": "0.06 eV, or 8% of the shifts' mean size"}, "clean_face's_top_atoms'_binding_energies_in_r²SCAN_eV": ["O bonded to 3 Al, 0.7 Å deep: 536.45", "O bonded to 3 Al, 1.3 Å deep: 537.56", "Al bonded to 4 O, 1.8 Å deep: 80.06", "O bonded to 2 Al, 1.2 Å deep: 535.84", "O bonded to 2 Al, 0.9 Å deep: 536.95", "Al bonded to 5 O, 0.9 Å deep: 79.80", "Al bonded to 5 O, 2.2 Å deep: 80.39", "Al bonded to 3 O, 0.5 Å deep: 79.98"], "structure": {"about": "In Å, with z along the outward normal. The atoms with lines are numbered, and the rest of the species and the slab's nearest atoms follow.", "cell_ang": [[10.363, 0.0, 0.0], [-0.074, 10.699, 0.0], [0.0, 0.0, 23.0]], "atoms": ["O1 0.00 0.00 0.00", "C2 0.80 0.32 1.13", "Al3 -0.30 1.01 -1.37", "O4 0.63 -2.29 -0.99", "O5 2.29 -1.62 -3.96", "O6 -1.14 1.77 -4.43", "H 0.88 1.41 1.26", "H 0.36 -0.11 2.03", "H 1.81 -0.08 1.00", "H 0.32 -1.46 -0.51", "O 0.18 2.62 -1.21", "Al -0.35 3.22 -4.81", "Al -2.43 0.97 -5.17", "Al 1.73 0.09 -3.87", "O -1.95 0.75 -2.04", "Al 2.05 -2.02 -2.06", "Al 3.96 -1.89 -4.74", "Al -0.59 -3.41 -1.83", "O 0.35 -0.07 -2.78", "Al -1.35 -0.58 -3.09", "O 0.34 -3.26 -3.39", "O -1.75 -1.99 -2.13", "O 0.37 -4.89 -1.51", "Al 0.55 -3.26 -5.14", "O 1.63 0.42 -5.58", "O 4.76 -0.58 -3.93", "O -2.03 -0.77 -4.71", "O -0.80 4.29 -3.41", "O 2.77 -3.62 -2.16", "O -3.87 1.45 -4.25", "O 3.27 -1.00 -1.45", "O 1.39 2.88 -4.67", "O -2.36 1.24 -6.86"]}, "run_times": ["the ground state of a slab in VASP, in PBEsol and then r²SCAN and then HSE06, with its answer to a field (105 atoms): 593 s on 16 vCPUs (Intel Xeon).", "a core hole of a slab in VASP, in PBEsol and then r²SCAN and then HSE06, 6 runs (105 atoms): 324 to 542 s each on 16 vCPUs (AMD EPYC, Intel Xeon)."]}